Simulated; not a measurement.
{"material": "amorphous SiO₂/largely crystalline HfO₂ with an oxide layer of 75% Ce and 25% Ga", "family": "dipole layers between amorphous silica and largely crystalline hafnia", "design": {"dopant": "Ce", "codopant": "Ga", "share": 25}, "added_cations_1e14_per_cm2": {"Ce": 5.44, "Ga": 1.81}, "method": "Learned potentials made this structure. NEP89 quenched the two films, and PET-MAD relaxed them, and then, with every mass set to 25 u, melted the middle of the stack at 5000 K, held it at 3200 K for 4.5 ps, cooled it to 1400 K in 9 ps and then to 100 K, and relaxed it. r²SCAN at 500 eV (PAW, Γ point, dipole correction) then relaxed it for up to 12 steps, towards 0.12 eV/Å. Atoms tagged 0 stayed where the potentials put them, and those tagged 2 moved as one body. The undoped stacks' and crystalline oxides' values were calculated beforehand in the DFT code, with the same PAW files. A threshold shift is the vacuum step of a blank, which is the same stack with a layer of HfO₂, less this stack's.", "check_against_measurements": "This method missed its check: for six elements, differences between mean shifts were 0.32 V off, where 0.25 was allowed and predicting no change gives 0.44. That supports a large change's direction, and not its size. The other quantities are unchecked. No measured shift was compared for Ce. No measured shift was compared for Ga.", "limits": "There is no silicon channel, gate metal or fixed charge, and the layer was put at the interface by hand. The potentials have no explicit long-range electrostatics. PET-MAD's energies favour large dipoles more than r²SCAN's do, so it probably exaggerates differences between layers. The slab's free faces can set its gap. The melt's height is fixed by an assumed volume for each oxide, which the added thickness mostly repeats.", "note": "This is one small glass. Its step scatters from glass to glass by 0.6 to 1.2 V, depending on the layer, so only the mean of many is a prediction. A state's shares are as the DFT code divides it among the atoms, and another division would give other shares.", "zero_of_the_shifts": "The blank only adds HfO₂ to HfO₂, which should shift nothing, yet its vacuum step lies 0.26 ± 0.05 V from that of the stack with no layer, for an unknown cause. So the zero of these shifts is unsure by about that much, and those from the blank were mostly more negative than the measured ones.", "threshold_shift_of_all_cells_V": {"mean": -0.463, "standard_error": 0.065, "cells": 123, "mean_from_the_stack_with_no_layer": -0.201}, "r2SCAN": {"vacuum_step_hafnia_less_silica_eV": -0.515, "slab_gap_eV": 0.8, "highest_filled_state_shares": {"O": 0.94, "Si": 0.0, "Hf": 0.06, "Ce": 0.0, "Ga": 0.0}, "lowest_empty_state_shares": {"O": 0.04, "Si": 0.0, "Hf": 0.0, "Ce": 0.96, "Ga": 0.0}, "threshold_shift_V": -1.129, "largest_force_left_eV_per_angstrom": 0.096, "dopants": {"Ce": {"effective_coordination_number": 4.77, "oxygen_bond_angstrom": 2.206, "share_of_its_oxygens_on_Si": 0.29, "share_of_its_oxygens_on_Hf": 0.57}, "Ga": {"effective_coordination_number": 3.96, "oxygen_bond_angstrom": 1.849, "share_of_its_oxygens_on_Si": 0.5, "share_of_its_oxygens_on_Hf": 0.5}}, "Si_O_Si_bridges": 41, "oxygens_on_one_Si": 14, "O_O_bonds": 0}, "structure_from_the_learned_potentials": {"cell_angstrom": [10.5, 10.5, 29.0], "elements": "O Si Si O O Si Si O O Si O O Si O O O O O Si O O O O O O O O O Si O O Si O O O Si Si O O O Si O O O Si O O Si O O Si Si Si O Si O O O O Si O O Si Si Si O Si Si O O O O O O Hf O Hf Hf O O O O Hf Hf O Hf O O O O O O Hf Hf O O Hf Hf O O Hf O O Hf Hf O O O O Hf Hf O O Hf O O Hf O O O O O Hf O O Hf O Hf O Hf O O O O Hf O O O Hf O O O O Hf O Ce O Ce O O O O O O O Ga O O O O Ce Ga Ce O Ce O Ce", "tags": "01110100000101101000111101010101000000001111011110100011100101011101100111221122212122111222121122112212222111121121112212121211122222121122112111111111111111111111111", "positions_angstrom": [[0.079, 10.281, 7.537], [8.365, 2.804, 11.336], [7.462, 5.592, 10.777], [1.009, 3.753, 9.728], [1.404, 2.57, 7.333], [6.831, 3.428, 8.956], [5.028, 10.358, 6.901], [2.867, 2.865, 5.223], [10.083, 4.404, 7.557], [9.795, 4.608, 5.945], [2.537, 8.238, 8.306], [8.028, 2.697, 9.755], [1.362, 2.436, 5.712], [9.603, 9.254, 11.786], [4.839, 1.502, 11.912], [9.0, 10.304, 5.378], [3.605, 6.654, 11.865], [5.268, 10.115, 8.48], [1.043, 3.939, 8.133], [8.203, 4.44, 5.594], [8.9, 9.082, 9.204], [5.973, 5.813, 11.429], [5.527, 3.216, 14.552], [0.352, 7.596, 10.197], [4.459, 1.349, 6.598], [6.275, 10.072, 10.983], [0.972, 0.906, 5.321], [5.258, 7.84, 9.95], [0.024, 10.211, 5.9], [1.55, 0.725, 11.726], [4.045, 9.175, 6.368], [4.285, 2.447, 10.696], [6.815, 3.069, 7.377], [0.403, 8.743, 5.378], [2.076, 5.134, 7.738], [9.358, 0.05, 8.589], [3.682, 5.298, 7.96], [0.218, 3.483, 5.185], [10.279, 6.094, 5.496], [7.656, 1.917, 5.258], [4.669, 6.494, 10.668], [1.755, 7.101, 20.523], [9.791, 2.296, 11.962], [3.143, 1.577, 9.886], [0.621, 7.326, 6.118], [4.087, 5.515, 9.507], [3.587, 3.679, 11.475], [5.133, 9.451, 9.982], [8.186, 4.407, 11.652], [2.228, 7.192, 5.908], [2.828, 7.392, 19.396], [4.264, 2.882, 6.069], [7.805, 0.562, 6.123], [8.265, 0.832, 7.668], [6.21, 0.687, 12.187], [5.463, 2.901, 9.684], [7.118, 5.019, 9.272], [6.435, 10.212, 6.119], [4.238, 3.925, 7.326], [7.021, 9.703, 14.931], [4.31, 6.599, 7.207], [2.047, 10.205, 16.572], [3.308, 7.849, 6.917], [2.42, 0.199, 10.446], [1.033, 8.314, 8.875], [9.8, 0.953, 9.793], [7.058, 3.302, 5.806], [9.344, 8.221, 10.543], [8.447, 9.088, 14.562], [5.545, 3.432, 5.19], [0.199, 7.421, 7.703], [7.319, 0.297, 16.145], [9.514, 6.986, 20.089], [6.336, 0.07, 13.677], [4.164, 3.824, 22.289], [0.282, 3.826, 23.764], [3.289, 3.91, 18.387], [5.678, 9.174, 19.604], [5.58, 5.578, 21.806], [3.05, 5.573, 22.001], [2.724, 0.322, 23.812], [2.295, 2.047, 17.973], [6.828, 2.073, 23.39], [6.062, 5.552, 19.645], [8.301, 5.574, 22.002], [6.829, 9.072, 23.39], [1.741, 0.491, 19.977], [9.507, 0.692, 20.099], [7.452, 2.295, 18.117], [7.973, 7.322, 23.814], [5.533, 3.826, 23.762], [5.577, 2.076, 21.804], [5.656, 6.807, 16.355], [1.579, 9.071, 23.391], [2.578, 6.031, 18.462], [4.792, 2.41, 18.025], [1.578, 5.572, 23.392], [4.165, 7.324, 22.291], [6.845, 7.546, 19.31], [10.109, 1.809, 17.849], [1.578, 2.073, 23.39], [0.283, 0.326, 23.763], [7.373, 1.793, 12.102], [9.416, 3.824, 22.29], [9.415, 7.325, 22.29], [0.282, 7.328, 23.766], [0.328, 2.077, 21.806], [2.761, 8.951, 13.954], [4.425, 0.41, 20.116], [0.602, 5.688, 19.732], [8.752, 7.187, 18.204], [3.051, 9.072, 22.002], [0.739, 7.512, 15.246], [1.928, 6.275, 16.398], [7.974, 0.322, 23.812], [1.717, 3.879, 19.646], [8.665, 0.52, 18.353], [4.464, 3.928, 20.104], [2.723, 7.32, 23.814], [3.05, 2.075, 22.001], [3.601, 7.465, 16.397], [8.3, 9.074, 22.002], [5.862, 2.077, 19.711], [2.724, 3.823, 23.815], [3.684, 9.708, 10.683], [9.414, 0.324, 22.288], [2.657, 5.932, 14.445], [3.697, 9.388, 15.625], [7.814, 5.335, 18.461], [4.164, 0.324, 22.289], [5.532, 0.328, 23.762], [0.33, 5.578, 21.807], [8.301, 2.075, 22.0], [5.532, 7.327, 23.765], [2.967, 0.113, 18.541], [0.329, 9.077, 21.806], [4.356, 7.368, 20.029], [6.929, 0.231, 19.511], [6.829, 5.572, 23.391], [5.579, 9.077, 21.807], [7.534, 7.176, 16.605], [4.769, 9.598, 17.878], [7.974, 3.822, 23.814], [0.638, 2.044, 19.626], [6.928, 3.745, 20.193], [10.334, 9.444, 15.617], [0.274, 0.838, 14.866], [1.309, 3.532, 11.846], [9.283, 9.192, 17.689], [2.416, 8.693, 18.618], [1.333, 9.801, 9.626], [0.077, 6.239, 17.739], [4.069, 0.933, 15.567], [2.41, 4.292, 16.537], [9.774, 3.838, 20.052], [10.238, 0.466, 11.473], [5.529, 5.886, 14.687], [0.867, 5.486, 12.367], [5.119, 5.4, 17.862], [5.727, 8.767, 15.348], [1.769, 7.302, 13.02], [8.342, 3.688, 18.959], [5.866, 1.978, 16.101], [8.329, 6.971, 10.792], [4.257, 4.662, 13.606], [2.276, 3.117, 13.874], [1.85, 1.997, 15.688]]}, "structure_after_r2SCAN": {"cell_angstrom": [10.5, 10.5, 29.0], "elements": "O Si Si O O Si Si O O Si O O Si O O O O O Si O O O O O O O O O Si O O Si O O O Si Si O O O Si O O O Si O O Si O O Si Si Si O Si O O O O Si O O Si Si Si O Si Si O O O O O O Hf O Hf Hf O O O O Hf Hf O Hf O O O O O O Hf Hf O O Hf Hf O O Hf O O Hf Hf O O O O Hf Hf O O Hf O O Hf O O O O O Hf O O Hf O Hf O Hf O O O O Hf O O O Hf O O O O Hf O Ce O Ce O O O O O O O Ga O O O O Ce Ga Ce O Ce O Ce", "tags": "01110100000101101000111101010101000000001111011110100011100101011101100111221122212122111222121122112212222111121121112212121211122222121122112111111111111111111111111", "positions_angstrom": [[0.079, 10.281, 7.537], [8.231, 2.813, 11.345], [7.409, 5.606, 10.759], [0.939, 3.695, 9.69], [1.404, 2.57, 7.333], [6.782, 3.436, 8.947], [5.028, 10.358, 6.901], [2.867, 2.865, 5.223], [10.083, 4.404, 7.557], [9.795, 4.608, 5.945], [2.537, 8.238, 8.306], [7.946, 2.674, 9.76], [1.362, 2.436, 5.712], [9.664, 9.175, 11.797], [4.65, 1.547, 11.798], [9.0, 10.304, 5.378], [3.502, 6.648, 11.774], [5.268, 10.115, 8.48], [1.043, 3.939, 8.133], [8.203, 4.44, 5.594], [8.894, 9.064, 9.187], [5.921, 5.848, 11.406], [5.243, 3.192, 14.305], [0.333, 7.554, 10.173], [4.459, 1.349, 6.598], [6.194, 10.124, 10.991], [0.972, 0.906, 5.321], [5.215, 7.877, 9.943], [0.024, 10.211, 5.9], [1.496, 0.824, 11.623], [4.045, 9.175, 6.368], [4.147, 2.47, 10.553], [6.815, 3.069, 7.377], [0.403, 8.743, 5.378], [2.076, 5.134, 7.738], [9.358, 0.05, 8.589], [3.682, 5.298, 7.96], [0.218, 3.483, 5.185], [10.279, 6.094, 5.496], [7.656, 1.917, 5.258], [4.629, 6.529, 10.638], [1.219, 7.134, 20.066], [9.633, 2.282, 11.974], [3.072, 1.559, 9.707], [0.621, 7.326, 6.118], [4.092, 5.522, 9.489], [3.41, 3.689, 11.31], [5.074, 9.484, 9.978], [8.103, 4.42, 11.646], [2.228, 7.192, 5.908], [2.293, 7.414, 18.944], [4.264, 2.882, 6.069], [7.805, 0.562, 6.123], [8.265, 0.832, 7.668], [6.02, 0.776, 12.141], [5.385, 2.931, 9.624], [7.083, 5.025, 9.257], [6.435, 10.212, 6.119], [4.238, 3.925, 7.326], [6.612, 9.551, 14.75], [4.31, 6.599, 7.207], [1.507, 10.225, 16.158], [3.308, 7.849, 6.917], [2.353, 0.23, 10.371], [1.028, 8.297, 8.863], [9.75, 0.9, 9.852], [7.058, 3.302, 5.806], [9.322, 8.204, 10.515], [8.002, 9.014, 14.185], [5.545, 3.432, 5.19], [0.199, 7.421, 7.703], [6.915, 0.069, 16.017], [8.994, 6.998, 19.61], [6.031, 0.216, 13.652], [3.636, 3.855, 21.809], [-0.246, 3.858, 23.284], [2.823, 3.92, 17.987], [5.216, 9.186, 19.163], [5.052, 5.61, 21.326], [2.522, 5.604, 21.521], [2.196, 0.353, 23.332], [1.9, 2.017, 17.604], [6.3, 2.104, 22.91], [5.56, 5.569, 19.236], [7.774, 5.605, 21.522], [6.301, 9.103, 22.91], [1.234, 0.485, 19.588], [9.005, 0.745, 19.606], [7.075, 2.295, 17.596], [7.446, 7.353, 23.333], [5.005, 3.858, 23.281], [5.049, 2.108, 21.324], [5.135, 6.894, 16.11], [1.051, 9.102, 22.911], [2.056, 6.031, 18.039], [4.395, 2.474, 17.58], [1.051, 5.604, 22.912], [3.638, 7.355, 21.811], [6.339, 7.527, 18.931], [9.776, 1.675, 17.275], [1.051, 2.104, 22.91], [-0.245, 0.357, 23.283], [7.176, 1.886, 12.118], [8.888, 3.855, 21.81], [8.887, 7.356, 21.81], [-0.246, 7.359, 23.286], [-0.2, 2.108, 21.326], [2.217, 9.011, 13.62], [3.946, 0.426, 19.634], [0.106, 5.68, 19.28], [8.297, 7.227, 17.758], [2.523, 9.104, 21.522], [0.28, 7.395, 14.763], [1.432, 6.218, 15.992], [7.446, 0.353, 23.332], [1.224, 3.877, 19.213], [8.249, 0.482, 17.831], [3.976, 3.946, 19.672], [2.196, 7.351, 23.334], [2.522, 2.106, 21.52], [3.093, 7.46, 16.002], [7.773, 9.105, 21.521], [5.435, 2.072, 19.267], [2.197, 3.854, 23.335], [3.614, 9.742, 10.646], [8.886, 0.355, 21.808], [2.333, 5.856, 14.124], [3.21, 9.389, 15.271], [7.27, 5.394, 17.851], [3.636, 0.355, 21.809], [5.004, 0.359, 23.282], [-0.198, 5.609, 21.327], [7.773, 2.106, 21.52], [5.004, 7.358, 23.285], [2.452, 0.078, 18.171], [-0.199, 9.108, 21.326], [3.818, 7.424, 19.56], [6.456, 0.238, 18.988], [6.301, 5.604, 22.911], [5.051, 9.108, 21.327], [6.933, 7.608, 16.31], [4.255, 9.545, 17.423], [7.447, 3.854, 23.334], [0.149, 2.038, 19.179], [6.463, 3.779, 19.673], [9.95, 9.376, 15.12], [-0.108, 0.725, 14.228], [1.122, 3.473, 11.761], [9.01, 9.174, 17.208], [1.856, 8.678, 18.116], [1.278, 9.766, 9.618], [-0.439, 6.216, 17.264], [3.557, 0.936, 15.239], [1.812, 4.236, 16.182], [9.259, 3.856, 19.513], [10.176, 0.469, 11.574], [5.246, 5.864, 14.516], [0.572, 5.467, 12.107], [4.552, 5.425, 17.492], [5.172, 8.758, 14.887], [1.452, 7.259, 12.66], [7.838, 3.771, 18.4], [5.466, 1.823, 15.749], [8.292, 6.975, 10.773], [4.0, 4.675, 13.39], [2.017, 3.085, 13.686], [1.332, 1.933, 15.407]]}, "run_times": ["melt and quench of 2 cells with the learned potential PET-MAD, 64 runs (167 atoms): 2,063 to 5,001 s each on 4 vCPUs (AMD EPYC, Intel Xeon).", "r²SCAN relaxation, 128 runs (167 atoms): 434 to 13,799 s each on 16 vCPUs (AMD EPYC, Intel Xeon).", "HSE06 single point, 4 runs (167 atoms): 563 to 1,136 s each on 16 vCPUs (AMD EPYC, Intel Xeon)."]}